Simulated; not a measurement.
{"material": "amorphous As₃₉Si₁₄S₂₈.₇Se₁₈.₃", "family": "chalcogenide glasses", "design": {"Ge": 0, "As": 39, "Sb": 0, "Si": 14, "Ga": 0, "chalcogens": {"S": 61, "Se": 39}}, "nominal_atomic_percent": {"As": 39, "Si": 14, "S": 28.67, "Se": 18.33}, "method": "A learned potential (a NEP fitted to r²SCAN-D3) cooled 16 melts of about 400 atoms from 1400 K at 0.5 K/ps in LAMMPS. The melts were cooled under 0.1 GPa, which was then released. The densities and neighbours are the potential's, at 300 K, over the 16 that stayed amorphous. The mean coordination counts an atom's neighbours, which lie within 1.18 times the sum of the covalent radii. The neighbours are counted in the same way. The rest are means over small cells, which the potential quenched faster. r²SCAN-D3 in the DFT code relaxed the atoms without spin, in a cell whose volume the potential had set, and HSE06 was run on the result. A gap lies between a cell's highest filled and lowest empty levels at Γ. The gap without tail states leaves about four orbitals per hundred atoms out of each band. The formation energy is from the elements' crystals, with no correction. The quench is many orders of magnitude faster than any real melt's, and the glass has no hydrogen or pores, so a deposited film may be denser or lighter. This composition may crystallise or unmix when it is really melted. In tests r²SCAN-D3 lowered the potential's resting cells by 20 to 75 meV/atom, so the potential's structures are approximate.", "check_against_measurements": {"summary": "This method's density was compared with 44 bulk chalcogenide glasses. It was 5% low on average and 12% low at worst, and a change between any two was off by 4.4% (root mean square). Between like glasses of one series it did no better than keeping the volume of an atom constant. The error follows the composition, for a reason that is unchecked. Ge–As–Se glasses with at most 25% Ge and at least 60% Se were 6 to 10% too light and GeS₂ 12%, while selenides with 33 to 40% Ge were within 2%, glasses with Ga within about 3%, and tellurides 0 to 5% too light. The number density is the same quantity over the known mean mass, so it has the same errors. No deposited film was compared, and nor was any gap, formation energy or coordination number.", "properties": {"density": {"bar": "met", "least_change_taken_as_resolved": "13%"}, "number density": {"bar": "met", "least_change_taken_as_resolved": "13%"}}}, "density_g_per_cm3": {"mean": 3.166, "standard_error": 0.013}, "atoms_per_nm3": {"mean": 33.557, "standard_error": 0.137}, "mean_coordination": {"mean": 2.677, "standard_error": 0.002}, "formation_energy_ev_per_atom": {"mean": -0.208, "standard_error": 0.007}, "r2scan_gap_ev": {"mean": 1.137, "standard_error": 0.237}, "r2scan_gap_without_tail_states_ev": {"mean": 1.902, "standard_error": 0.075}, "hse06_gap_ev": {"mean": 1.537, "standard_error": 0.278}, "hse06_gap_without_tail_states_ev": {"mean": 2.395, "standard_error": 0.084}, "each_glass_density_g_per_cm3": [3.121, 3.205, 3.082, 3.213, 3.159, 3.166, 3.171, 3.272, 3.141, 3.151, 3.233, 3.095, 3.174, 3.105, 3.196, 3.172], "neighbours": {"As": {"As": {"number": 2.024, "distance_angstrom": 2.505}, "Si": {"number": 0.008, "distance_angstrom": 2.428}, "S": {"number": 0.405, "distance_angstrom": 2.291}, "Se": {"number": 0.573, "distance_angstrom": 2.424}}, "Si": {"As": {"number": 0.021, "distance_angstrom": 2.428}, "Si": {"number": 0.031, "distance_angstrom": 2.593}, "S": {"number": 2.959, "distance_angstrom": 2.139}, "Se": {"number": 1.021, "distance_angstrom": 2.282}}, "S": {"As": {"number": 0.551, "distance_angstrom": 2.291}, "Si": {"number": 1.445, "distance_angstrom": 2.139}, "Se": {"number": 0.001, "distance_angstrom": 2.157}}, "Se": {"As": {"number": 1.218, "distance_angstrom": 2.424}, "Si": {"number": 0.78, "distance_angstrom": 2.282}, "S": {"number": 0.001, "distance_angstrom": 2.157}}}, "small_cells": {"asked": 6, "relaxed": 6, "with_hse06": 6, "whose_relaxation_ended_early": 0, "with_crystalline_order": 0}, "run_times": ["a learned potential's quench at 0.5 K/ps in LAMMPS, 4 melts to a run, 4 runs (399 to 401 atoms): 6,047 to 6,168 s each on 4 vCPUs (AMD EPYC).", "a learned potential's quench of 6 small cells in LAMMPS (81 atoms): 267 s on 4 vCPUs (AMD EPYC).", "r²SCAN-D3 relaxation, 6 runs (77 to 82 atoms): 57 to 310 s each on 16 vCPUs (AMD EPYC, Intel Xeon).", "r²SCAN-D3 single point, 6 runs (77 to 82 atoms): 11 to 37 s each on 16 vCPUs (AMD EPYC, Intel Xeon).", "HSE06 single point, 6 runs (77 to 82 atoms): 25 to 60 s each on 16 vCPUs (AMD EPYC, Intel Xeon)."]}